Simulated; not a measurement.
{"formula": "BaBiO(BO3)", "space_group": "Pnma", "property": "vacancy", "of": {"defect": "Ba vacancy", "charge": 0}, "method": {"name": "r²SCAN supercell, relaxed in a fixed cell", "program": "dft", "known_error": "In 25 pure metals the vacancy's energy was 0.3 eV from the measured one on average and up to 1.1 eV off, and five vacancies other than O's in compounds with a gap were 0.2 to 1.1 eV too low; no alloy or metallic compound was checked, and of magnetic compounds only two oxides, whose O vacancies were 0.3 and 0.9 eV too high."}, "notes": ["It is in a supercell of 84 atoms that repeats every 10.1 Å.", "In the compound the chemical potential of Ba is at most its element's, and wherever it is lower, the vacancy costs less by as much.", "Only the neutral defect was calculated, though in a crystal with a gap a charged one may cost less.", "The values leave out spin–orbit coupling.", "The remaining notes are on the crystal's structure and ground state.", "With spin–orbit coupling a gap in r²SCAN is usually too narrow, so it needn't be nearer the real one than the gap without."], "caution": "Some of these results are doubtful; see the notes after them.", "values": {"formation_energy_with_its_atom_put_in_its_element_eV": 9.68, "element_as": "bcc Ba (space group Im-3m)", "change_of_net_moment_muB": 0.0}, "structure": {"cell": {"a": 8.648, "b": 5.15, "c": 9.715}, "sites": [["Ba", "4c", 0.0069, 0.25, 0.184], ["Bi", "4c", 0.1936, 0.25, 0.562], ["B", "4c", 0.2987, 0.25, 0.9429], ["O", "4c", 0.311, 0.25, 0.0853], ["O", "4c", 0.4241, 0.25, 0.5839], ["O", "8d", 0.2066, 0.5141, 0.3771]], "relaxed_in": "r²SCAN", "starting_structure": "a calculated one from the Materials Project"}, "ground_state": {"method": "r²SCAN", "program": "dft", "energy_above_hull_meV_per_atom": 0, "magnetic_order": "none"}, "notes_on_the_results": {"notes": ["With no atom moved, it would take 11.82 eV in a run without spin, and perhaps far less with spin.", "Relaxing moves the nearest atoms: 9 O by between 0.62 Å inwards and 0.28 Å outwards. That counts only the distance from the site, and the whole move is up to 1.17 Å. The distances that shorten by 0.4 Å or more, to under 3.6 Å, are 1 O–O from 3.32 to 1.46 Å, 1 Bi–O from 4.42 to 3.02 Å, 1 Bi–O from 4.42 to 3.15 Å, 1 B–O from 3.25 to 2.81 Å, 1 O–O from 3.44 to 2.80 Å and 2 O–O from 3.73 to 3.22 Å. One further Bi atom moves by 0.6 Å.", "The crystal's gap in r²SCAN is 4.16 eV, and the vacancy leaves 2.0 empty states in it, about 2.9 eV above the valence band. Further empty levels lie down to about 0.2 eV under the conduction band.", "A learned potential (PET-OMat) gave DFT its first guess. It also pushed the atoms around this vacancy to look for other minima, and the lowest that it reached in that way led DFT to the form that counts. Such a search can miss a still lower one. Four further starting structures for DFT had a new bond between two of the vacancy's anions. Those gave no clearly lower form. Also relaxed: the same site from its first guess, 0.81 eV higher (its largest move is O's 0.28 Å); the same site from a starting structure with bonded anions, 0.87 eV higher (its largest move is O's 1.19 Å and its shortest new contact is O–O at 1.48 Å); the same site from a starting structure with bonded anions, 1.85 eV higher (its largest move is O's 1.57 Å, its shortest new contact is O–O at 1.46 Å and its highest filled level lies about 0.5 eV above the valence band); the same site from a starting structure with bonded anions, 2.08 eV higher.", "The remaining notes are on the crystal's structure and ground state.", "Without spin–orbit coupling, a wide gap in r²SCAN of an oxide of Bi is typically within about 10% of the measured edge of absorption."]}, "run_times": {"this_property": ["The learned potential PET-OMat, relaxations of a supercell with a vacancy (83 atoms, 1 defect position): 3.4 min on 16 vCPUs (AMD EPYC).", "r²SCAN relaxation in a fixed cell, 9 runs (6 k-points): from 40 s (83 atoms, 10 steps) to 2.2 min (83 atoms, spin-polarised, 10 steps) on 16 vCPUs (AMD EPYC), summing to 11 min.", "r²SCAN single point, 15 runs: from 14 s (28 atoms, 36 k-points) to 80 s (83 atoms, 6 k-points, spin-polarised) on 16 vCPUs (AMD EPYC), summing to 9.9 min.", "r²SCAN single point (28 atoms, 18 k-points): 30 s on 4 vCPUs (AMD EPYC).", "Together these used 6.5 vCPU-hours.", "Its runs, timed or not, include those on the perfect crystal, but not any shared ones behind its element's energy."]}}